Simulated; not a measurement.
{"formula": "Sr3(PO4)2", "space_group": "R-3m", "property": "relaxed structure and ground state", "method": {"name": "optB88-vdW", "program": "VASP 6.6.1", "in_general": "The crystal is relaxed with density functional theory in VASP, a plane-wave PAW code, using optB88-vdW, a nonlocal van der Waals functional, with spin. DFT starts from a learned potential's guess (PET-MAD or PET-OMat) where that lies near the starting structure, and from the starting structure too where the guess goes far. A few collinear magnetic orders are tried wherever a moment survives, and the relaxation keeps the starting symmetry unless such an order lowers it. All this is at 0 K, for perfectly ordered crystals, without zero-point energy, spin–orbit coupling or a Hubbard U. VASP gives the energies, forces and stresses, and our own optimiser moves the atoms and the cell, with the stress corrected for the finite cutoff."}, "values": {"volume_Å3_per_atom": 12.89, "density_g_per_cm3": 4.49, "formation_energy_eV_per_atom": -3.138, "band_gap_eV": 5.67, "least_direct_gap_eV": 5.84, "magnetic_order": "none"}, "structure": {"cell": {"a": 5.407, "c": 19.861}, "sites": [["Sr", "3a", 0, 0, 0], ["Sr", "6c", 0, 0, 0.2065], ["P", "6c", 0, 0, 0.4067], ["O", "6c", 0, 0, 0.329], ["O", "18h", 0.1568, 0.8432, 0.5667]], "relaxed_in": "optB88-vdW", "starting_structure": "a measured one from the Crystallography Open Database", "before_relaxation": {"space_group": "R-3m", "cell": {"a": 5.388, "c": 19.786}, "sites": [["Sr", "3a", 0, 0, 0], ["Sr", "6c", 0, 0, 0.2067], ["P", "6c", 0, 0, 0.4065], ["O", "6c", 0, 0, 0.3284], ["O", "18h", 0.1562, 0.8438, 0.5669]]}}, "measured": ["Measured at 300 K: a = 5.388 Å and c = 19.786 Å (Ji et al., The Journal of Physical Chemistry C, 2015; COD 1529463). The relaxed volume is 1.1% larger. In the measured cell, the relaxed fractional coordinates put every atom within 0.02 Å of its measured place."], "notes_on_the_results": {"notes": ["Relaxed Sr₃(PO₄)₂: space group R-3m, 13 atoms in the primitive cell, 12.89 Å³ per atom, 4.49 g/cm³", "Neighbours: Sr1 has 12 O (6 at 2.58 and 6 at 3.12 Å). Sr2 has 10 O (1 at 2.43, 3 at 2.69 and 6 at 2.76 Å). P has 4 O (1 at 1.54 and 3 at 1.56 Å). O1 has 1 P at 1.54 Å and 4 Sr (1 at 2.43 and 3 at 3.12 Å). O2 has 1 P at 1.56 Å and 4 Sr (1 at 2.58, 1 at 2.69 and 2 at 2.76 Å). The shortest Sr–P distance is 3.30 Å and Sr–Sr 3.50 Å.", "Formation energy: −3.138 eV per atom, from fcc Sr (space group Fm-3m), black P (space group Cmce; measured enthalpies usually start from red P or else from white P, which lies higher) and O₂ molecules.", "Magnetism: no moments survive from a start with parallel spins.", "Band gap (optB88-vdW): 5.67 eV, indirect, from the zone-boundary point k = (0, 0, 1.5) to Γ. The least direct gap is 5.84 eV, at Γ. Here k is in the reciprocal axes of the conventional cell."]}, "run_times": {"this_calculation": ["VASP, optB88-vdW single point, 2 runs (13 atoms): 40 s (36 k-points, spin-polarised, light settings) and 90 s (196 k-points) on 16 vCPUs (AMD EPYC).", "The learned potential PET-OMat, finite-difference Hessian to precondition DFT's relaxation (13 atoms): 14 s on 4 vCPUs (AMD EPYC).", "VASP, optB88-vdW relaxation (13 atoms, 36 k-points, 3 steps): 89 s on 16 vCPUs (Intel Xeon).", "VASP, optB88-vdW single point with band energies (13 atoms, 108 k-points, bands at 67 k-points): 2.5 min on 16 vCPUs (Intel Xeon).", "Together these used 99 vCPU-minutes."]}}